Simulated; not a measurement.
{"formula": "RhSe2", "space_group": "Pnnm", "property": "band gap", "method": {"name": "HSE06, without phonons or spin–orbit coupling", "program": "dft", "known_error": "In our tests HSE06 closed several narrow gaps, of up to 0.3 eV, and an optical one of 0.75 eV. A zero can also be false where the real crystal has a lower symmetry."}, "notes": ["The calculation keeps the crystal's symmetry, so it could miss a gap that needs orbitals or charges to order, or atoms to pair."], "caution": "The crystal's structure or ground state is in some doubt; see the notes after the results.", "structure": {"cell": {"a": 5.047, "b": 6.004, "c": 3.818}, "sites": [["Rh", "2a", 0, 0, 0], ["Se", "4g", 0.2131, 0.3746, 0]], "relaxed_in": "r²SCAN", "starting_structure": "a guess, made by putting other elements into another crystal's structure, and relaxing or resizing it with learned potentials"}, "values": {"band_gap_eV": 0.0}, "measured": ["Measured on RhSe2 (phase not stated): optical gap 0.6 eV (298 K)."], "ground_state": {"method": "r²SCAN", "program": "dft", "energy_above_hull_meV_per_atom": 66, "band_gap_eV": 0.0, "magnetic_order": "none"}, "notes_on_the_results": {"notes": ["The remaining notes are on the crystal's structure and ground state.", "The crystal lies 66 meV per atom above another structure of this formula, one from the Materials Project in space group Pnma."]}, "run_times": {"this_property": ["HSE06 single point with band energies (6 atoms, 180 k-points, bands at 12 k-points): 45 s on 16 vCPUs (Intel Xeon).", "HSE06 single point (6 atoms, 180 k-points): 22 s on 16 vCPUs (Intel Xeon).", "Together these used 18 vCPU-minutes."]}}